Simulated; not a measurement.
{"material": "amorphous Al₅₄P₂₃Si₂₃ oxide", "family": "silicate glasses and oxynitrides", "design": {"base": "Al", "second": "Si", "second_percent": 23, "third": "P", "third_percent": 23, "fourth": null, "fourth_percent": 0, "nitrogen": 0}, "nominal_atomic_percent": {"Al": 18.98, "O": 64.85, "P": 8.08, "Si": 8.08}, "method": "One cell of this glass, which learned potentials quenched from the melt and DFT then relaxed. One cell's values scatter about the glass's. Springs kept the hot anions from pairing. So fast a quench leaves more disorder than a real glass has, and the composition may really crystallise or unmix. VASP then calculated the cells in r²SCAN+rVV10 at one k-point, without spin. A cell counts as relaxed if no force is over 0.15 eV/Å. A learned potential proposes how the ions follow a strain or a field, and directions in which it slides are pinned. That can leave one cell's modulus a fifth too high. The moduli are Voigt's averages, an upper bound. Neighbours are counted within 1.32 times the cation's usual distance to its three nearest anions, and their means are over the cations. The mean bond length averages each kind of bond's median. The formation energy is from the elements' crystals and molecules, whose runs had their own cutoff and k-meshes, with no correction. The electrons' responses are plain r²SCAN's. The spectrum is of independent electrons on a finer mesh, with the empty bands raised by HSE06's shift. Tauc's line is fitted where α is 30,000 to 200,000 per cm, and no gap is given where it ends well below the cells' lowest transitions. The index is at 633 nm, from ε∞ in a finite field, with that spectrum's dispersion.", "check_against_measurements": {"summary": "Against measurements on dense films and bulk glasses of oxides and oxynitrides, this method's mean error, and its root-mean-square error in a change, were: density 1% low and 5% (45 cases); Young's modulus 18% low and 21% (29 cases); index 1% high and 3% (34 cases); dielectric constant κ 3% low and 37% (76 cases); Tauc gap 13% low and 23% (31 cases, and 1 with no value). Over amorphous materials of all sorts, they were 1% high and 2% for 50 bond lengths, and 1% high and 13% for 53 coordination numbers. No formation energy or thermal conductivity was compared.", "properties": {"density": {"bar": "met", "least_change_taken_as_resolved": "12%"}, "Young's modulus": {"bar": "missed, with an error in a change of 21% (23% among films), against a bar of 11% and 64% for predicting no change", "least_change_taken_as_resolved": "26%"}, "refractive index": {"bar": "missed, with an error in a change of 4.1% among films, against a bar of 3.5% and 19% for predicting no change", "least_change_taken_as_resolved": "7%"}, "dielectric constant κ": {"bar": "missed, with an error in a change of 37% (45% among films), against a bar of 15% and 90% for predicting no change", "least_change_taken_as_resolved": "45%"}, "Tauc gap": {"bar": "missed, with an error in a change of 23%, against a bar of 9% and 39% for predicting no change", "least_change_taken_as_resolved": "26%"}, "mean bond length": {"bar": "missed, with an error in a change of 2.7% among films, against a bar of 2% and 22% for predicting no change", "least_change_taken_as_resolved": "4%"}, "mean coordination number": {"bar": "missed, with an error in a change of 13% (15% among films), against a bar of 10% and 69% for predicting no change", "least_change_taken_as_resolved": "17%"}}}, "atoms_in_the_cell": {"Al": 18, "O": 63, "P": 8, "Si": 8}, "density_g_per_cm3": 2.547, "youngs_modulus_gpa": 85.915, "mean_coordination": 4.088, "mean_bond_length_angstrom": 1.675, "formation_energy_ev_per_atom": -2.93, "static_dielectric_constant": 4.965, "refractive_index": 1.534, "tauc_gap_ev": 6.626, "bulk_modulus_gpa": 53.786, "shear_modulus_gpa": 34.818, "electronic_dielectric_constant": 2.325, "hse06_gap_between_levels_at_gamma_ev": 5.999, "failures": [], "structure_from_the_learned_potential": {"cubic_cell_side_angstrom": 10.857, "positions_angstrom": {"Al": [[9.995, 9.534, 7.578], [9.152, 7.135, 5.427], [1.04, 8.756, 0.553], [10.118, 0.559, 4.933], [8.209, 4.782, 7.148], [2.629, 4.015, 10.589], [3.776, 3.621, 5.503], [0.118, 4.164, 1.456], [7.498, 8.452, 1.832], [4.495, 8.829, 6.363], [10.73, 6.25, 7.21], [10.492, 0.182, 10.296], [4.451, 10.811, 9.136], [10.78, 1.719, 7.616], [6.812, 2.823, 2.924], [7.561, 10.482, 6.806], [2.997, 4.859, 2.697], [3.248, 7.616, 4.197]], "O": [[2.576, 6.171, 3.637], [3.632, 9.696, 8.011], [1.93, 4.166, 1.427], [0.866, 10.852, 4.587], [2.454, 2.89, 9.235], [3.059, 7.705, 6.0], [1.377, 5.771, 6.604], [9.001, 7.582, 1.948], [2.832, 1.723, 1.49], [4.946, 8.18, 4.588], [9.478, 5.47, 6.145], [8.082, 2.331, 1.885], [9.418, 0.733, 3.311], [3.921, 5.23, 6.068], [4.627, 5.256, 2.174], [1.83, 10.212, 1.349], [4.258, 1.474, 8.213], [6.041, 10.274, 9.207], [2.744, 2.932, 6.741], [2.246, 8.164, 10.342], [7.575, 7.607, 4.979], [1.18, 1.089, 10.587], [7.048, 3.763, 6.434], [3.18, 6.679, 8.277], [1.931, 5.512, 10.147], [10.214, 4.065, 10.725], [9.947, 7.821, 6.901], [3.547, 0.188, 10.579], [10.119, 0.412, 8.568], [9.561, 0.782, 0.782], [10.27, 7.308, 4.071], [10.299, 1.888, 6.018], [6.474, 5.255, 0.508], [6.958, 9.424, 3.187], [5.123, 2.508, 5.613], [8.595, 4.066, 8.727], [7.022, 1.298, 6.822], [0.614, 7.69, 1.872], [2.55, 9.036, 3.566], [7.514, 6.367, 7.415], [6.387, 7.046, 2.2], [0.024, 3.218, 8.483], [6.764, 7.649, 9.42], [10.637, 9.349, 10.401], [7.299, 2.21, 4.502], [0.909, 9.489, 7.407], [10.552, 2.638, 2.191], [5.25, 2.216, 2.499], [1.849, 0.961, 7.774], [5.746, 5.495, 8.796], [7.548, 9.281, 0.295], [3.251, 3.352, 3.737], [5.402, 7.644, 7.358], [3.358, 0.71, 3.757], [4.304, 6.619, 10.598], [6.89, 4.618, 2.906], [9.171, 10.301, 6.058], [10.366, 5.515, 2.342], [6.222, 9.705, 5.908], [10.432, 5.687, 8.834], [3.073, 10.25, 5.824], [8.198, 9.549, 8.295], [4.363, 3.966, 10.532]], "P": [[6.634, 2.421, 5.857], [9.416, 1.604, 2.055], [6.318, 6.818, 8.199], [2.919, 2.162, 8.021], [10.283, 7.036, 2.563], [6.109, 5.574, 2.011], [2.332, 0.549, 0.573], [10.04, 4.261, 9.23]], "Si": [[5.19, 5.299, 10.341], [2.878, 6.256, 6.76], [7.197, 9.243, 9.609], [2.265, 10.222, 7.26], [2.348, 10.415, 4.296], [6.504, 8.704, 4.539], [2.84, 6.794, 9.849], [3.74, 1.964, 2.87]]}}, "structure_relaxed_by_dft": {"cubic_cell_side_angstrom": 10.863, "positions_angstrom": {"Al": [[9.996, 9.539, 7.568], [9.157, 7.138, 5.43], [1.04, 8.773, 0.57], [10.123, 0.552, 4.93], [8.216, 4.786, 7.156], [2.629, 4.014, 10.594], [3.775, 3.63, 5.501], [0.12, 4.171, 1.456], [7.491, 8.445, 1.838], [4.499, 8.83, 6.371], [10.736, 6.251, 7.205], [10.496, 0.181, 10.297], [4.452, 10.811, 9.145], [10.791, 1.711, 7.616], [6.814, 2.813, 2.926], [7.556, 10.488, 6.815], [2.995, 4.865, 2.695], [3.259, 7.618, 4.199]], "O": [[2.579, 6.178, 3.639], [3.626, 9.7, 8.022], [1.933, 4.166, 1.427], [0.855, 10.819, 4.593], [2.447, 2.904, 9.228], [3.06, 7.713, 6.003], [1.379, 5.775, 6.606], [8.999, 7.589, 1.963], [2.833, 1.722, 1.485], [4.953, 8.166, 4.598], [9.482, 5.476, 6.148], [8.092, 2.328, 1.894], [9.438, 0.734, 3.304], [3.933, 5.235, 6.085], [4.62, 5.26, 2.162], [1.828, 10.23, 1.358], [4.245, 1.468, 8.226], [6.04, 10.263, 9.2], [2.756, 2.929, 6.741], [2.25, 8.179, 10.367], [7.587, 7.618, 4.982], [1.187, 1.082, 10.581], [7.069, 3.751, 6.448], [3.174, 6.695, 8.287], [1.94, 5.522, 10.167], [10.239, 4.071, 10.725], [9.955, 7.826, 6.901], [3.548, 0.185, 10.588], [10.126, 0.406, 8.569], [9.585, 0.797, 0.781], [10.272, 7.3, 4.076], [10.326, 1.879, 6.013], [6.471, 5.258, 0.505], [6.948, 9.428, 3.187], [5.128, 2.531, 5.618], [8.604, 4.086, 8.744], [7.005, 1.291, 6.815], [0.602, 7.719, 1.889], [2.591, 9.047, 3.56], [7.511, 6.366, 7.409], [6.396, 7.031, 2.204], [0.01, 3.207, 8.488], [6.784, 7.649, 9.413], [10.641, 9.356, 10.421], [7.3, 2.214, 4.507], [0.904, 9.498, 7.416], [10.556, 2.649, 2.193], [5.254, 2.199, 2.501], [1.84, 0.97, 7.769], [5.745, 5.502, 8.793], [7.548, 9.274, 0.299], [3.261, 3.362, 3.733], [5.397, 7.644, 7.37], [3.335, 0.728, 3.77], [4.315, 6.636, 10.598], [6.872, 4.604, 2.902], [9.164, 10.31, 6.057], [10.375, 5.533, 2.324], [6.219, 9.699, 5.921], [10.455, 5.682, 8.828], [3.076, 10.256, 5.831], [8.206, 9.556, 8.295], [4.36, 3.971, 10.531]], "P": [[6.635, 2.425, 5.861], [9.428, 1.609, 2.055], [6.323, 6.822, 8.197], [2.915, 2.165, 8.024], [10.283, 7.047, 2.567], [6.102, 5.565, 2.006], [2.335, 0.55, 0.57], [10.053, 4.264, 9.234]], "Si": [[5.19, 5.303, 10.336], [2.88, 6.264, 6.767], [7.207, 9.245, 9.614], [2.262, 10.229, 7.265], [2.349, 10.416, 4.3], [6.504, 8.705, 4.544], [2.841, 6.809, 9.862], [3.737, 1.966, 2.872]]}}, "run_times": ["melt and quench on the learned potential PET-MAD-S 1.6 (with VASP's single points, to correct its pressure), 6 runs (97 to 102 atoms): 7,301 to 9,218 s each on 4 vCPUs (AMD EPYC).", "r²SCAN+rVV10 relaxation in VASP, 6 runs (97 to 102 atoms): 238 to 411 s each on 16 vCPUs (AMD EPYC, Intel Xeon).", "r²SCAN response to a field in VASP, 4 runs (97 to 102 atoms): 539 to 1,636 s each on 16 vCPUs (AMD EPYC, Intel Xeon).", "r²SCAN+rVV10 force constants in VASP, 4 runs (97 to 102 atoms): 433 to 1,161 s each on 16 vCPUs (AMD EPYC, Intel Xeon).", "r²SCAN+rVV10 elastic constants in VASP, 6 runs (97 to 102 atoms): 563 to 1,877 s each on 16 vCPUs (AMD EPYC, Intel Xeon).", "HSE06 levels in VASP, 4 runs (97 to 102 atoms): 89 to 182 s each on 16 vCPUs (AMD EPYC, Intel Xeon).", "r²SCAN optical spectrum in VASP, 4 runs (97 to 102 atoms): 284 to 1,060 s each on 16 vCPUs (AMD EPYC, Intel Xeon).", "r²SCAN response to a field in VASP (again, by damped steps, as the Born charges had missed their sum rule), 2 runs (97 to 102 atoms): 2,778 to 3,059 s each on 16 vCPUs (AMD EPYC, Intel Xeon)."]}